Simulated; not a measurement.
{"formula": "KCrO2", "space_group": "P6_3/mmc", "property": "altermagnetism and spin splitting", "method": {"name": "r²SCAN+U (U = 1 eV on Cr)", "program": "dft", "known_error": "Its classing of a given order agreed with a second analysis for all 137 antiferromagnets in our tests, so it is as sure as the calculated order and structure."}, "notes": ["These values belong to the calculated collinear order, which may well not be the real one, and another order would have others.", "The remaining notes are on the crystal's structure and ground state.", "In our tests on oxides, the gap in r²SCAN with a U missed measured ones by 0.5 eV on average, and was about as often too wide as too narrow.", "r²SCAN+U can choose the wrong magnetic order, or give one to a crystal that really has none."], "caution": "Some of these results are doubtful; see the notes after them.", "values": {"is_altermagnet": false, "largest_spin_moment_within_a_sphere_μB": 2.47, "best_other_order_less_best_altermagnet_meV_per_magnetic_atom": -0.3}, "structure": {"cell": {"a": 3.048, "c": 11.91}, "sites": [["K", "2c", "1/3", "2/3", 0.25], ["Cr", "2a", 0, 0, 0], ["O", "4f", "1/3", "2/3", 0.5858]], "relaxed_in": "r²SCAN+U (U = 1 eV on Cr)", "starting_structure": "a calculated one from the Materials Project"}, "ground_state": {"method": "r²SCAN+U", "program": "dft", "energy_above_hull_meV_per_atom": 0, "magnetic_order": "antiferromagnetic"}, "notes_on_the_results": {"notes": ["In the calculated order, spins are opposed in 2/3 of the Cr–Cr pairs at 3.05 Å. The real crystal's pattern can be another.", "It isn't an altermagnet, since a translation takes one spin's atoms to the other's, which makes the two spins' bands the same at every k-point. Of the orders that were searched, the best altermagnet lies within 0.5 meV per Cr of it, which is too close to rank. That compares the best order of each sort on the structure and k-points of the search's rougher runs, and so leaves out what each gains by relaxing.", "The remaining notes are on the crystal's structure and ground state.", "The lowest calculated mixture of competing phases rests on the fitted energy of Cr, with which that metal's compounds are usually off by 0.1 eV for each of its atoms, and seldom by over 0.3. Alloys and other metal-rich compounds of Cr are left out in r²SCAN+U, and one of them might lower the mixture."]}}